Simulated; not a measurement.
{"formula": "AgCr2Te4", "space_group": "Fd-3m", "property": "surface energy and work function", "of": {"face": "(1 1 1)", "termination": "half a plane of Cr, with Ag at 0.82 Å beneath it as cut"}, "method": {"name": "r²SCAN+rVV10 on a slab", "program": "dft", "known_error": "In our r²SCAN tests on four faces of Fe and Ni, work functions were 0.25 to 1.0 eV too low, and Fe's mean surface energy matched measurement; other magnets' are untested."}, "notes": ["The slab was started in the crystal's magnetic order, and no other was tried at the face.", "The surface stress is rough: in our test on one face of a metal, it went from 0.8 to 1.9 N/m with the mesh and the thickness.", "The moments are sizes, for each element's outermost atoms, however deep those lie. Each is within a sphere whose radius is about 0.4 of its atom's shortest bond, so a change in that bond at the face changes the value by that alone.", "The cut leaves half of one plane on each side, and a face that ends in a whole plane can have very different values.", "The cut breaks 5.3 Cr–Te (2.73 Å) and 3.5 Ag–Te (2.71 Å) bonds per nm², for the two new faces together.", "The slab is bare and stoichiometric. A learned potential (PET-OMat) chose its cut and starting positions, from which r²SCAN+rVV10 relaxed it. A reconstruction may have been missed, and no other thickness was tried.", "The values leave out spin–orbit coupling.", "The remaining notes are on the crystal's structure and ground state.", "r²SCAN+rVV10 can give a metal moments that are too large, or that the real one lacks, and can choose the wrong order."], "caution": "Some of these results are doubtful; see the notes after them.", "structure": {"origin_choice": 2, "cell": {"a": 11.422}, "sites": [["Ag", "8a", 0.125, 0.125, 0.125], ["Cr", "16d", 0.5, 0.5, 0.5], ["Te", "32e", 0.2618, 0.2618, 0.2618]], "relaxed_in": "r²SCAN+rVV10", "starting_structure": "a measured one from the Crystallography Open Database", "slab": {"atoms": 56, "thickness_A": 13.2, "surface_cell": {"a": 8.08, "b": 13.99, "gamma": 90.0}}}, "values": {"surface_energy_J_per_m2": 0.69, "work_function_eV": 4.79, "tensile_surface_stress_averaged_over_directions_N_per_m": 0.6, "outer_atoms_move_out_from_slab_middle_A": {"Cr": -0.36}, "moment_within_spheres_of_topmost_atoms_μB": {"Cr": 3.6}, "their_moment_within_spheres_in_the_crystal_μB": {"Cr": 3.11}}, "ground_state": {"method": "r²SCAN+rVV10", "program": "dft", "energy_above_hull_meV_per_atom": 0, "magnetic_order": "ferromagnetic"}, "notes_on_the_results": {"notes": ["Relaxing forms new Ag–Ag bonds of 2.84 Å.", "It moves Ag atoms by up to 2.2 Å, so the values are of a face that has rearranged, and may no longer end as it was cut.", "Another cut of this face gives 0.71 J/m², as the mean of its two sides.", "The remaining notes are on the crystal's structure and ground state.", "Spin–orbit coupling takes the ground state's density of states at the Fermi level from 0.37 to 0.29 per eV per atom."]}, "run_times": {"this_property": ["The learned potential PET-OMat, first guess at the structure, which DFT may not use (14 atoms): 11 s on 4 vCPUs (AMD EPYC).", "The learned potential PET-OMat, screening and relaxations of candidate slabs, 4 runs (at most 96 atoms): from 80 s (1 face) to 4.9 min (8 faces) on 16 vCPUs, summing to 9.3 min.", "r²SCAN+rVV10 relaxation in a fixed cell, 6 runs (spin-polarised, cell with vacuum): from 67 s (28 atoms, 25 k-points, 4 steps) to 11 min (42 atoms, 20 k-points, 14 steps) on 16 vCPUs (AMD EPYC), summing to 30 min.", "r²SCAN+rVV10 relaxation in a fixed cell (84 atoms, 12 k-points, spin-polarised, cell with vacuum, 13 steps): 13 min on 32 vCPUs (AMD EPYC).", "r²SCAN+rVV10 single point, 13 runs (spin-polarised): from 59 s (14 atoms, 490 k-points) to 13 min (84 atoms, 20 k-points, cell with vacuum) on 16 vCPUs (AMD EPYC), summing to 40 min.", "Together these used 28 vCPU-hours.", "These runs were for 7 cuts of its faces together."]}}